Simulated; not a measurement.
{"formula": "ScZnAl", "space_group": "P-6m2", "property": "plasma frequency and Fermi velocity", "method": {"name": "r²SCAN", "program": "The DFT code and BoltzTraP2 26.3.1", "known_error": "In our tests on 28 metals, its plasma frequencies missed the measured ones by 13% in the median and were mostly too high, most of all in the magnets Fe and FeSn, at 1.7 and 2.6 times the measured."}, "notes": ["BoltzTraP2 interpolated the bands from 297 irreducible k-points. The sums over the Fermi surface are at 300 K, without spin–orbit coupling. The plasma frequency is Drude's, unscreened. All electrons are taken to have one mean free path λ, which isn't calculated. Correlations that make electrons heavier are left out."], "structure": {"cell": {"a": 4.358, "c": 3.221}, "sites": [["Sc", "1a", 0, 0, 0], ["Zn", "1d", "1/3", "2/3", 0.5], ["Al", "1f", "2/3", "1/3", 0.5]], "relaxed_in": "r²SCAN", "starting_structure": "a calculated one from the Open Quantum Materials Database"}, "values": {"plasma_frequency_eV": 5.01, "rms_fermi_velocity_1e5_m_per_s": 5.12, "resistivity_times_mean_free_path_1e-16_ohm_m2": 11.3, "lowest_plasma_frequency_eV": 4.76, "highest_plasma_frequency_eV": 5.48, "resistivity_times_mean_free_path_along_best_axis_1e-16_ohm_m2": 9.58, "resistivity_times_mean_free_path_along_worst_axis_1e-16_ohm_m2": 12.4}, "ground_state": {"method": "r²SCAN", "program": "dft", "energy_above_hull_meV_per_atom": 0, "magnetic_order": "none"}, "notes_on_the_results": {"notes": ["The plasma frequency is 4.76 eV in the ab plane and 5.48 along c, with a root mean square of 5.01. On their own k-mesh, these sums have 0.65 states per eV and atom at the Fermi level.", "The resistivity times λ is 12.4 × 10⁻¹⁶ Ω m² in the ab plane and 9.58 along c, with a harmonic mean of 11.3."]}, "run_times": {"this_property": ["r²SCAN single point with band energies, 3 runs (3 atoms, 972 k-points): from 6 s (bands at 128 k-points) to 12 s (bands at 320 k-points) on 4 vCPUs (AMD EPYC), summing to 29 s.", "BoltzTraP2, band interpolation and Boltzmann transport, 2 runs (3 atoms, 4 bands): 9 s (128 irreducible k-points) and 10 s (297 irreducible k-points) on 4 vCPUs (AMD EPYC).", "Together these used 3.2 vCPU-minutes."]}}